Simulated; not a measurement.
{"formula": "LiCuMgF6", "space_group": "P4_2nm", "property": "band gap", "method": {"name": "HSE06, without phonons or spin–orbit coupling", "program": "dft", "known_error": "In our tests on 44 magnetic insulators of 3d metals, HSE06 missed the measured gap, mostly an edge of absorption, by 0.7 eV on average, and was usually too wide."}, "notes": ["Whether the gap is direct is judged in the zone of the magnetic cell, which is twice as large as the crystal's primitive cell and folds its bands.", "Excitations within a partly filled d shell can absorb light far below this gap.", "The remaining notes are on the crystal's structure and ground state.", "r²SCAN can choose the wrong magnetic order, or give one to a crystal that really has none."], "structure": {"cell": {"a": 4.578, "c": 8.925}, "sites": [["Li", "2a", 0, 0, 0], ["Cu", "2a", 0, 0, 0.3324], ["Mg", "2a", 0, 0, 0.6686], ["F", "4c", 0.1915, 0.1915, 0.4931], ["F", "4c", 0.1945, 0.1945, 0.1741], ["F", "4c", 0.2079, 0.2079, 0.8314]], "relaxed_in": "r²SCAN", "starting_structure": "a calculated one from the Alexandria database"}, "values": {"band_gap_eV": 4.1, "gap_type": "indirect, but nearly direct", "least_direct_gap_eV": 4.12}, "ground_state": {"method": "r²SCAN", "program": "dft", "energy_above_hull_meV_per_atom": 0, "band_gap_eV": 2.27, "magnetic_order": "antiferromagnetic"}, "run_times": {"this_property": ["HSE06 single point with band energies (36 atoms, 45 k-points, bands at 10 k-points, spin-polarised): 1.9 min on 32 vCPUs (Intel Xeon)."]}}